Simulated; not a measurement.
{"formula": "NdMn4Al8", "space_group": "I4/mmm", "property": "magnetic ordering temperature, exchange couplings and magnons", "method": {"name": "r²SCAN linear response, with a classical Monte Carlo", "program": "Our DFT code and UppASD 6.0.2"}, "notes": ["The spins are turned slightly, with all the electrons free to relax, and the energy is mapped on E = −Σ J e·e over pairs of unit vectors, so a positive J favours parallel spins.", "The Curie–Weiss temperature is much rougher than an ordering temperature, and can have the wrong sign where couplings compete.", "A coupling's neighbours are the number of such pairs that an atom of its first site has, on average.", "The remaining notes are on the crystal's structure and ground state.", "Nd is calculated as trivalent, with its 4f electrons held in the core, so their moment and levels are left out. Its PAW file is pslibrary's, regenerated with an added f projector that was set by agreement with VASP.", "A non-collinear magnetic order, of which none was calculated, may be lower.", "r²SCAN can give a metal moments that are too large, or that the real one lacks, and can choose the wrong order."], "caution": "Some of these results are doubtful; see the notes after them.", "values": {"neel_temperature_without_4f_moments_K": 581, "mean_field_temperature_without_4f_moments_K": 840, "curie_weiss_temperature_without_4f_moments_K": -726, "model_keeps_the_order": true, "magnon_bandwidth_meV": 263, "fastest_magnon_speed_km_per_s": 87, "mean_spins_with_what_they_induce_μB": {"Mn": 2.69}, "chief_couplings": [{"pair": "Mn–Mn", "distance_Å": 2.56, "neighbours": 2, "spins": "opposed", "J_meV": -28.8}, {"pair": "Mn–Mn", "distance_Å": 4.49, "neighbours": 4, "spins": "opposed", "J_meV": -20.5}, {"pair": "Mn–Mn", "distance_Å": 5.12, "neighbours": 2, "spins": "parallel", "J_meV": -41.6}, {"pair": "Mn–Mn", "distance_Å": 5.17, "neighbours": 4, "spins": "parallel", "J_meV": 21.1}, {"pair": "Mn–Mn", "distance_Å": 5.17, "neighbours": 4, "spins": "parallel", "J_meV": -4.1}, {"pair": "Mn–Mn", "distance_Å": 6.35, "neighbours": 2, "spins": "parallel", "J_meV": 10.7}, {"pair": "Mn–Mn", "distance_Å": 6.35, "neighbours": 2, "spins": "parallel", "J_meV": -2.1}, {"pair": "Mn–Mn", "distance_Å": 6.81, "neighbours": 8, "spins": "opposed", "J_meV": -4.2}, {"pair": "Mn–Mn", "distance_Å": 6.84, "neighbours": 2, "spins": "opposed", "J_meV": 6.7}, {"pair": "Mn–Mn", "distance_Å": 6.84, "neighbours": 4, "spins": "opposed", "J_meV": -5.1}, {"pair": "Mn–Mn", "distance_Å": 6.84, "neighbours": 2, "spins": "opposed", "J_meV": -0.4}]}, "structure": {"cell": {"a": 8.976, "c": 5.118}, "sites": [["Nd", "2a", 0, 0, 0], ["Mn", "8f", 0.25, 0.25, 0.25], ["Al", "8i", 0.3444, 0, 0], ["Al", "8j", 0.2762, 0.5, 0]], "relaxed_in": "r²SCAN", "starting_structure": "a calculated one from the Materials Project"}, "ground_state": {"method": "r²SCAN", "program": "our DFT code", "energy_above_hull_meV_per_atom": 9, "magnetic_order_without_4f_moments": "antiferromagnetic"}, "notes_on_the_results": {"notes": ["With all its spins parallel, the crystal lies 7.5 meV per spin above this order in r²SCAN, which is far less than in the model. So its spins don't follow the model, and none of these values can be relied on.", "In this calculation it is a metal. The 4f spins of Nd are left out, since those electrons are held in the core. So these results are for the other spins alone. In the real crystal the 4f spins couple to those, which can change the order, its temperature and its magnons, most where the other spins' own couplings are weak.", "All of one atom's couplings add up to: Mn +217 meV. In such a sum each counts as positive where it favours this order. The model fades them out between 12 and 24 Å, and each sum is of the faded ones, though the chief couplings are given whole. In the model, parallel spins lie 202 meV per spin above this order, with the structure held.", "In the model this order is stable against every small turn, so no spiral, canting or other order lies lower.", "Couplings that oppose this order cancel 47% of those that favour it. The Monte Carlo's figure is sensitive to errors in that share.", "The magnons are from linear spin-wave theory without anisotropy. The long waves' speed in the slowest direction couldn't be settled. The higher magnons would be broadened by the electrons' spin flips.", "The response is on a k-mesh of 250 points, with a smearing of 0.1 eV.", "A metal's distant couplings converge slowly. In our test on 142 metals of up to 16 atoms, by the force theorem, a k-mesh 1.5 times as fine, with the couplings faded out by 36 Å, changed the mean-field temperature by a median 1%. It changed those stiffnesses and magnon speeds that we would give as values by a median 3%, and one in ten by over 14%, and it reversed the order's stability against small turns in 9 of the metals.", "The remaining notes are on the crystal's structure and ground state.", "Against the structure on which the magnetic orders were first compared, the lowest one's relaxation strains the crystal by up to 2.0% and shifts atoms by up to 0.04 Å."]}, "run_times": {"this_property": ["Our DFT code, r²SCAN single point (26 atoms, 54 k-points, spin-polarised, light settings): 21 s on 4 vCPUs (AMD EPYC).", "Our DFT code, r²SCAN single point with exchange couplings (26 atoms, 250 k-points, spin-polarised): 22 min on 16 vCPUs (Intel Xeon).", "UppASD, classical Heisenberg Monte Carlo temperature scan with the model's ground state and spin waves (8 spins and 4,456 couplings per cell, supercells of some thousands of spins): 6.3 min on 4 vCPUs (AMD EPYC).", "Together these used 6.4 vCPU-hours."]}}